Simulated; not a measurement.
{"film": "amorphous In–W oxide (In:W = 5:1)", "defect": "one added H", "series": "Added H atoms in amorphous In–W oxide (In:W = 5:1), from site to site", "method": "Plane-wave PAW DFT in our DFT code, at the one k-point (¼, ¼, ¼) and at the film's own fixed lattice. r²SCAN found the structures, with the middle of a smooth cutoff at 330 eV in the searches and then at 540 eV. HSE06, DD-PBE0 and HISS are single points at those structures, at 510 eV. DD-PBE0 has 1/ε∞ = 0.258 of exact exchange, by the film's calculated ε∞, and HISS is a double range-separated hybrid. An even number of electrons was relaxed without spin, and then tested for a lower magnetic state in r²SCAN, but in the hybrids' single points only at saddles with a narrow gap, and where W has about a fifth or more of r²SCAN's highest filled level. \"HSE06, relaxed\" is no single point, but has each structure converged again in HSE06. At each charge DFT relaxed starting structures about the site, and for a full shell that stayed there a learned potential proposed more. The lowest form at the site was taken, which needn't be the lowest in the cell. Where hops were searched, it then settled, step by step, into any lower minimum that it reaches with its electrons kept, either over less than 0.2 eV or, if that minimum is no hop away, by a way no higher than its lowest hop. Values are for the settled form unless they say otherwise. No search was made for single electrons on one or two W ions, which r²SCAN may not hold. H was searched throughout one sphere, of radius 3.5 Å about an O, so its forms lie at different places. At +1 it's a hydroxyl. At −1 it was searched as H⁻ on metal, and separately as a hydroxyl beside two electrons that metals trap within 4.2 Å of the H, and a level takes the lower of those in each method unless it says otherwise. That second search mostly began by drawing two metals together as the O between them made way, or by making room for a lone pair on any Sn, Sb or Ge. It had no learned potential, hops or settling, so how fast its form arises is unknown, and charge 0 wasn't started from it. A formation energy has the Fermi level at the conduction edge, counts O from ½O₂ and H from ½H₂ at rest, and has Kumagai and Oba's correction for a charge's images. A level (q/q′) is the Fermi level at which those charges tie. Levels are counted from the same method's conduction edge in the perfect cell, with its atoms at rest, so a negative one is in the gap and a positive one in the band. That edge is at Γ, from a 2×2×2 mesh. Electrons that spread over more than a quarter of the atoms are the band's, and give no value. Atoms' shares and charges, lengths and harmonic wavenumbers are r²SCAN's. A free energy adds the ideal gas and three modes for each atom that comes or goes, and no other change in the film's vibrations or edges. To see whether the glass itself had relaxed, each full shell's form was undone, with any missing O put back in the best of up to 25 holes. A form one hop away wasn't, and may include such a gain. It's the end of one of the lowest few hops, and others may end lower. A metal counts as bonded to O and to H within 2.65 and 2.45 Å for In and 2.55 and 2.25 Å for W. A bond to O is broken or made if it passes that by 0.15 Å on both sides. Coordinates are in Å from the O, the vacant site, the H or the middle of two H.", "film's_making": "The film is modelled by 6 cubic and periodic cells of 165 atoms, with no surface and no hydrogen of their own. They're fully oxidised (In at +3, W at +6), so no cation dopes them, and they have no carriers. A learned potential cooled each from a melt, at 30 K/ps from 1,900 to 700 K, at no pressure. Its cations began mixed at random, and cells so small can't show whether they would separate. r²SCAN relaxed the cells to zero pressure, though a cube keeps a shear stress, mostly of 1 to 2 GPa, and aged them: it put a vacancy (neutral, and +2) or a proton at each O, or a hydride beside each metal atom, relaxed, undid that and relaxed again, and kept forms that were over 0.04 eV lower with no O–O or metal–metal bond. A wider search can still find lower ones. A sputtered or ALD film isn't made so, and its structure may differ.", "known_errors": "A random sample of defects was repeated, across some tens of amorphous oxides of In or Sn with various other cations. At the same structures, 34 r²SCAN levels differed in VASP by 0.03 eV, and 70 formation energies by 0.05 (root mean squares; 2 and 4% of the gap). From each method's conduction edge, 136 levels lay on average 0.53 eV higher in r²SCAN than in the RPA with G₀W₀'s edge, and 0.38 higher in HSE06 (20 and 14% of G₀W₀'s gap). DD-PBE0's and HISS's differed from the RPA's by 2 and 4% of it (root mean squares), though their gaps are 19 and 23% wider. None of those was a one-electron level, or that of a hydroxyl's own search. At 16 sites in ten oxides with other cations than In, Ga and Zn, about 50% more starts were added to r²SCAN's search for a hydroxyl at −1. Fourteen kept their energy within 0.05 eV. One came out 0.09 eV higher, and one 0.74 lower, which lowers its level by about a third of r²SCAN's gap. The following tests are of the same methods in amorphous In–Ga–Zn oxides. At 34 sites r²SCAN's search was repeated with twice the effort and another seed. Of their 60 forms, 49 kept their energy within 0.05 eV. Seven came out lower, by up to 0.4 eV (about 30% of r²SCAN's gap), and four higher, by up to 0.75. Forms in five compositions were relaxed again in cells eight times as large, in r²SCAN at the lower cutoff and with no new search. Some bare vacancies then gave their electrons to the band, and fell by 0.4 to 1.5 eV (30% of r²SCAN's gap or more), so the small cell can hold forms that a film wouldn't. They were all three neutral ones whose filled level lay within 0.3 eV of the conduction edge, three of 13 from there to 0.7, and seven of nine at +1 within 0.6, but none of 13 deeper forms. With electrons kept at the defect, 39 levels moved by 0.05 eV (root mean square; 4% of that gap), and 81 formation energies by 0.06, but 20 others, in which more than five atoms move over 0.5 Å, by 0.18 (15%). Those tests were made before the hydroxyl was searched at −1. With about twice the starts its energy stayed within 0.05 eV at 17 of 24 sites, fell at six, by up to 0.3 eV (about 25% of r²SCAN's gap), and rose at one, by 0.4. A site then also starts from the whole cell's other minima, which lowered about one in eight, by a median of 0.3 eV and up to 1.2. Others may be missed by as much. In cells eight times as large, 20 forms with two electrons trapped beside one H were relaxed again too. Five of the nine whose filled level lay over r²SCAN's conduction edge or within 0.3 eV of it gave them to the band, but none of 11 deeper ones. With their electrons kept, their levels moved by 0.05 eV (root mean square; 3% of r²SCAN's gap). With the hydroxyl, 13 r²SCAN levels differed in VASP by 0.02 eV (2% of the gap), and 11 lay on average 0.57 eV over the RPA's, HSE06's 0.36 over, DD-PBE0's 0.04 under and HISS's 0.06 over (19, 12, 1 and 2% of G₀W₀'s gap). The correction for images puts its whole charge at the H, which by a model of two point charges lowers its level by about 0.02 eV.", "lab_check": "Nothing that this method gives for defects in this film has been checked against measurements. Against six measured amorphous oxides with Sn or Mg, HSE06's gaps were on average 31% too narrow, and HISS's and DD-PBE0's 12 and 15% off (root mean squares). What follows is of the same method in oxides of In, Ga and Zn alone. We found no measured thermodynamic level or formation energy of this defect in an amorphous film, so those and their trends with composition are unchecked. r²SCAN and HSE06 make H a shallow donor in crystalline ZnO, In₂O₃ and β-Ga₂O₃, as H or muonium is observed to be, while DD-PBE0 and HISS put its (+1/−1) level 0.3 eV under β-Ga₂O₃'s conduction edge. In dense amorphous InGaZnO₄ each method makes the lowest H⁺ stabler than the lowest H⁻ up to the conduction edge, in all eight cells, and in HSE06 no neutral atom was stable at any of 58 sites, as measured carriers and muons imply. A hydroxyl beside two trapped electrons, which was searched after that check, is stabler than the cell's lowest H⁺ at the edge in one of them in DD-PBE0 and HISS, and in none in r²SCAN or HSE06. With no bar set, H⁻'s filled level there (at the 50 or so sites where it stood out from the valence band) was on average 27% shallower in HSE06 than a measured state that grows with H but may be OH's, and 3 to 6% deeper in HISS and DD-PBE0. Five of hydrogen's harmonic wavenumbers in crystalline ZnO and In₂O₃ were 5.3% from measured ones in r²SCAN (root mean square, with the stretches' anharmonicity taken out), which just misses our bar of 5%. HSE06's gap of amorphous InGaZnO₄ is 21% under measured ones, and DD-PBE0's and HISS's are 8 to 9% over.", "cell": {"atoms": "In50 W10 O105", "side_Å": 13.17, "film's_density_g/cm³": 6.73}, "site": "cell 5, site 60, an O that was chosen at random, apart from its cell's others", "cell's_gap_eV": {"r²SCAN": 1.72, "HSE06": 2.72, "DD-PBE0": 3.5, "HISS": 3.62, "HSE06, relaxed": 2.77}, "calculated_static_permittivity_in_the_correction": 15.1, "charges": [{"charge": "+1", "starting_structures": "54, of which 9 went to another place or bonding", "hydrogen_is": "a hydroxyl", "hydrogen": [{"nearest_O_Å": 1.004, "next_O_Å": 1.63, "between_those_O_Å": 2.63, "nearest_O's_metals": "In at 2.20 Å (6 O), In at 2.21 Å (6 O), In at 2.34 Å (6 O)", "Bader_charge_e": 0.59}], "from_the_chosen_site_Å": 2.53, "film's_change": {"furthest_move": "O by 0.44 Å"}, "atoms_within_3.5_Å_xyz": "H 0.00 0.00 0.00; O -0.32 0.68 -0.67; O 0.50 -1.07 1.12; O 0.51 -1.99 -1.29; In 0.94 2.31 0.08; O -0.46 1.80 1.70; In -2.17 1.09 0.71; In 2.29 -1.16 0.01; In -0.92 -2.39 0.28; In 0.40 -0.22 -2.55; O 2.37 0.97 1.19; In 0.92 0.14 2.68; O 2.50 0.14 -1.65; O -2.28 -1.25 1.58; O -3.41 0.03 -0.71", "H's_wavenumbers_cm⁻¹": [2907, 1224, 1173], "formation_energy_eV": {"r²SCAN": -0.82, "HSE06": -0.72, "DD-PBE0": -0.37, "HISS": -0.44, "HSE06, relaxed": -0.69}, "of_which_the_images'_correction_in_r²SCAN_eV": 0.1, "to_add_for_a_free_energy_eV": {"for its H, against 0.05 bar of H₂": {"100 °C": 0.45, "250 °C": 0.57}}}, {"charge": "0", "searched_without": "any start from the hydroxyl beside trapped electrons, which with one electron may be a form too, and the lowest", "starting_structures": "2, of which 2 gave electrons to the conduction band", "no_form": "r²SCAN found none here, and the hybrids weren't tried."}, {"charge": "−1", "searched_as": "H⁻ on metal", "starting_structures": "45, of which 7 went to another place or bonding and 13 gave electrons to the conduction band", "hydrogen_is": "H on metal", "hydrogen": [{"nearest_O_Å": 2.406, "its_metals": "In at 1.71 Å (4 O)", "Bader_charge_e": -0.3}], "from_the_chosen_site_Å": 4.78, "film's_change": {"furthest_move": "O by 1.29 Å", "move_over_0.5_Å": "3 O", "bonds_broken": "2 In–O", "bonds_made": "2 In–O"}, "atoms_within_3.5_Å_xyz": "H 0.00 0.00 0.00; In 1.12 -0.28 1.26; O -1.76 1.38 -0.88; O 1.29 -0.56 -2.06; O -1.19 -2.16 -0.88; O 0.77 2.33 -1.16; O -0.41 0.88 2.61; In -2.11 1.47 1.28; O 0.60 -2.28 1.88; O 2.13 1.66 1.50; W 1.54 1.16 -2.48; O -0.40 0.85 -3.18; In -0.27 -1.98 -2.71; In -3.03 -1.35 -0.59; O -3.34 -0.11 0.94", "H's_wavenumbers_cm⁻¹": [1875, 581, 511], "highest_filled_Kohn–Sham_level_with_over_8%_on_H,_where_near_or_over_the_valence_edge_eV": {"r²SCAN": -1.37, "HSE06": -2.18, "DD-PBE0": -2.95, "HISS": -2.92, "HSE06, relaxed": -2.26}, "formation_energy_eV": {"r²SCAN": 1.25, "HSE06": 1.1, "DD-PBE0": 0.74, "HISS": 0.79, "HSE06, relaxed": 1.07}, "of_which_the_images'_correction_in_r²SCAN_eV": 0.08, "to_add_for_a_free_energy_eV": {"for its H, against 0.05 bar of H₂": {"100 °C": 0.29}}}, {"charge": "−1", "searched_as": "a hydroxyl beside two trapped electrons", "starting_structures": "92, of which 48 gave electrons to the conduction band, 15 went to another place or bonding and 7 trapped their charge elsewhere in the film", "hydrogen_is": "a hydroxyl", "hydrogen": [{"nearest_O_Å": 0.976, "next_O_Å": 1.85, "between_those_O_Å": 2.79, "nearest_O's_metals": "In at 2.15 Å (6 O), In at 2.23 Å (4 O)", "Bader_charge_e": 0.58}], "trapped_electrons": {"of_the_highest_filled_level": "In with 4 O has 23% (and gains 0.68 e), In with 4 O has 17% (and gains 0.39 e)", "closest_of_those_metals": "In–In at 2.84 Å, against 3.56 in the perfect film"}, "from_the_chosen_site_Å": 2.27, "film's_change": {"furthest_move": "O by 1.55 Å", "move_over_0.5_Å": "1 O", "bonds_broken": "1 In–O"}, "atoms_within_3.5_Å_xyz": "H 0.00 0.00 0.00; O -0.52 -0.41 -0.72; O 0.48 1.17 1.36; O 1.76 -1.73 0.11; In 0.03 -2.47 -0.92; In -1.40 2.18 0.52; In 2.25 -0.22 1.44; O -0.33 2.39 -1.22; In -0.25 0.82 -2.57; O -2.90 1.00 -0.27; In -2.89 -0.91 0.61; O -1.77 -2.61 0.34; O 0.83 -0.93 2.95; O -2.32 0.16 2.38; O 1.78 0.32 -2.83; In -0.42 0.68 3.29", "H's_wavenumbers_cm⁻¹": [3498, 939, 792], "trapped_electrons'_Kohn–Sham_level_eV": {"r²SCAN": -0.6, "HSE06": -1.15, "DD-PBE0": -1.88, "HISS": -1.63, "HSE06, relaxed": -1.22}, "formation_energy_eV": {"r²SCAN": 0.55, "HSE06": 0.47, "DD-PBE0": 0.13, "HISS": 0.36, "HSE06, relaxed": 0.44}, "of_which_the_images'_correction_in_r²SCAN_eV": 0.08, "to_add_for_a_free_energy_eV": {"for its H, against 0.05 bar of H₂": {"100 °C": 0.44}}, "relaxed_at_+1,_in_r²SCAN_at_the_lower_cutoff": {"over_the_form_given_at_+1_eV": 0.07, "film's_furthest_atom_from_its_first_place_Å": 0.31}}], "level_(+1/−1)_from_the_conduction_edge_eV": {"r²SCAN": 0.69, "HSE06": 0.6, "DD-PBE0": 0.25, "HISS": 0.4, "HSE06, relaxed": 0.56}, "that_level_with_each_form_at_−1_eV": {"searched as H⁻ on metal": {"r²SCAN": 1.04, "HSE06": 0.91, "DD-PBE0": 0.56, "HISS": 0.62, "HSE06, relaxed": 0.88}, "searched as a hydroxyl beside two trapped electrons": {"r²SCAN": 0.69, "HSE06": 0.6, "DD-PBE0": 0.25, "HISS": 0.4, "HSE06, relaxed": 0.56}}, "stable_charge_at_the_conduction_edge,_before_any_hop": {"r²SCAN": "+1", "HSE06": "+1", "DD-PBE0": "+1", "HISS": "+1", "HSE06, relaxed": "+1"}, "those_methods_agree_on_it": true, "repeats": [{"method": "r²SCAN in VASP 6.6.1, with its usual PAW potentials (In_d, W_sv, O and H), at 600 eV and at the same k-point and structures. Where a filled level lies within 0.5 eV of the conduction edge, the lower of a singlet and a triplet is taken. A charged cell's PBEsol start warns of BRMIX, as it begins from neutral atoms. The gases, the alignment, the gap and the edge are VASP's own, the last two from a run at Γ alone.", "cell's_gap_eV": 1.69, "formation_energy_by_charge,_with_the_first_form_at_−1_eV": {"+1": -0.81, "−1": 1.27}, "level_(+1/−1)_with_the_first_form_at_−1,_from_the_conduction_edge_eV": 1.04}], "notes": ["In the first form at −1, it settled outside the places or the bonding that were searched, and the values are for where it went.", "In the first form at −1, the film doesn't go back once the defect is undone, but in r²SCAN stays 0.38 eV over where it began."], "note_on_the_runs": "A run of rough relaxations has up to four, with the time of all and the steps of the longest.", "run_times": ["rough r²SCAN relaxations of a search, in our DFT code, 58 runs (165 to 166 atoms): 113 to 3,812 s each on 4 vCPUs (AMD EPYC, AMD EPYC 9755, Intel Xeon).", "relaxations with a learned potential, and not DFT, 2 runs (166 atoms): 6 to 8 s each on one shared H100.", "r²SCAN relaxation and single point, in our DFT code, 5 runs (165 to 166 atoms): 231 to 704 s each on 8 vCPUs (AMD EPYC, AMD EPYC 9755, Intel Xeon).", "single points in HSE06, DD-PBE0, HISS, with the search for lower states, in our DFT code, 4 runs (165 to 166 atoms): 45 to 100 s each on one H100.", "HSE06 relaxation and single point, in our DFT code, 4 runs (165 to 166 atoms): 25 to 30 s each on one H100.", "r²SCAN force constants by finite differences, in our DFT code, 3 runs (166 atoms): 317 to 619 s each on 8 vCPUs (AMD EPYC 9755).", "the molecule H₂ in each method, in our DFT code (2 atoms): 44 s on one H200.", "single points in r²SCAN, HSE06, DD-PBE0, HISS, with the search for lower states, in our DFT code (165 atoms): 135 s on one H100.", "single points in HSE06, with the search for lower states, in our DFT code (165 atoms): 40 s on one H100."]}